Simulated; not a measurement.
{"formula": "HfCoZn2", "space_group": "Pmmn", "property": "plasma frequency and Fermi velocity", "method": {"name": "r²SCAN", "program": "The DFT code and BoltzTraP2 26.3.1", "known_error": "In our tests on 28 metals, its plasma frequencies missed the measured ones by 13% in the median and were mostly too high, most of all in the magnets Fe and FeSn, at 1.7 and 2.6 times the measured."}, "notes": ["BoltzTraP2 interpolated the bands from 408 irreducible k-points. The sums over the Fermi surface are at 300 K, without spin–orbit coupling. The plasma frequency is Drude's, unscreened. All electrons are taken to have one mean free path λ, which isn't calculated. Correlations that make electrons heavier are left out.", "These are the figures of the magnetic order that is given, and can change much with that order.", "The remaining notes are on the crystal's structure and ground state.", "r²SCAN puts the magnetic metals Cr, Fe and Co too low in energy beside many of their compounds, so one that has been made can seem unstable, most of all where that element is among its competing phases."], "caution": "The crystal's structure or ground state is in some doubt; see the notes after the results.", "values": {"plasma_frequency_eV": 2.93, "rms_fermi_velocity_1e5_m_per_s": 3.29, "resistivity_times_mean_free_path_1e-16_ohm_m2": 21.3, "lowest_plasma_frequency_eV": 1.81, "highest_plasma_frequency_eV": 3.49, "resistivity_times_mean_free_path_along_best_axis_1e-16_ohm_m2": 15.5, "resistivity_times_mean_free_path_along_worst_axis_1e-16_ohm_m2": 39.7}, "structure": {"origin_choice": 2, "cell": {"a": 4.316, "b": 5.551, "c": 4.869}, "sites": [["Hf", "2a", 0.25, 0.25, 0.1149], ["Co", "2b", 0.25, 0.75, 0.1908], ["Zn", "4e", 0.25, 0.5044, 0.6389]], "relaxed_in": "r²SCAN", "starting_structure": "a guess, made by putting other elements into a known structure and scaling its cell"}, "ground_state": {"method": "r²SCAN", "program": "dft", "energy_above_hull_meV_per_atom": 61, "magnetic_order": "antiferromagnetic"}, "repeats": [{"of": "a sum over the Fermi surface", "report": ["It gave no result. The electrons settled in another state when the bands were calculated."]}], "notes_on_the_results": {"notes": ["The plasma frequency is 3.49 eV along b, 3.19 along a and 1.81 along c, with a root mean square of 2.93. On their own k-mesh, these sums have 0.44 states per eV and atom at the Fermi level.", "The resistivity times λ is 15.5 × 10⁻¹⁶ Ω m² along b, 19.7 along a and 39.7 along c, with a harmonic mean of 21.3.", "The remaining notes are on the crystal's structure and ground state.", "Started from a learned potential's guess instead, DFT relaxes the crystal into another form, with space group Pmmn and 14.88 Å³ per atom, which is 11 meV per atom lower, and which the energy above the hull doesn't count.", "Only some starts reach its moments, and DFT often gives such a metal moments that the real one lacks, so this one's may not be real."]}, "run_times": {"this_property": ["r²SCAN single point with band energies, 5 runs (16 atoms, 378 k-points, spin-polarised): from 30 s (bands at 72 k-points) to 88 s (bands at 408 k-points) on 16 vCPUs (AMD EPYC), summing to 5.6 min.", "BoltzTraP2, band interpolation and Boltzmann transport, 3 runs (16 atoms, 16 bands): from 4 s (72 irreducible k-points) to 5 s (408 irreducible k-points) on 4 vCPUs (AMD EPYC), summing to 13 s.", "Together these used 91 vCPU-minutes."]}}